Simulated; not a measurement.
{"formula": "MgCoGaO4", "space_group": "P4_122", "property": "spin–orbit splittings at the band edges", "method": {"name": "r²SCAN with spin–orbit coupling", "program": "dft", "known_error": "In our tests on 11 semiconductors with no atom heavier than tellurium, r²SCAN's split-off energies were typically 5% under the measured ones (in Carrier and Wei, arXiv:cond-mat/0403409), while its gaps are usually too narrow, and its spin splittings have had only one test against measurement (Sakano et al., arXiv:1205.3005)."}, "notes": ["The bands, and so the gap, were made self-consistent with spin–orbit coupling, with no atom moved.", "Coordinates of k are in the reciprocal axes of the conventional cell.", "The remaining notes are on the crystal's structure and ground state.", "In a compound of low-spin Fe, Co or Ni without moments, the gap in r²SCAN+U can be too wide as well as too narrow."], "values": {"r²SCAN_gap_without_the_coupling_eV": 1.82, "r²SCAN_gap_with_the_coupling_eV": 1.81, "valence_top_at": "near k = (0.5, 0.5, 0.42)", "conduction_bottom_at": "M", "valence_spin_splitting_meV": 6, "valence_spin_splitting_coefficient_α_eV_Å": "under 0.05", "conduction_spin_splitting_meV": 0, "conduction_spin_splitting_coefficient_α_eV_Å": "under 0.05"}, "structure": {"cell": {"a": 5.767, "c": 8.107}, "sites": [["Mg", "4a", 0, 0.2508, 0], ["Co", "4b", 0.5, 0.252, 0], ["Ga", "4c", 0.2534, 0.2534, 0.375], ["O", "8d", 0.017, 0.2628, 0.7485], ["O", "8d", 0.2628, 0.4863, 0.9863]], "relaxed_in": "r²SCAN+U (U = 2.3 eV on Co)", "starting_structure": "a calculated one from the Open Quantum Materials Database"}, "ground_state": {"method": "r²SCAN+U", "program": "dft", "energy_above_hull_meV_per_atom": 0, "magnetic_order": "none"}, "notes_on_the_results": {"notes": ["Without the coupling, neither edge is a threefold level that lies clear of the other bands, so no split-off energy is given.", "Spins at the valence edge: the band's two branches lie 6.1 meV apart. The edge lies 0.065 Å⁻¹ from A, where time reversal makes them meet, and 1.4 meV higher than the band there. Near A they have no splitting that is linear in k, or one with a coefficient under 0.05 eV Å. The fit gives about 0.045, which is too small to be resolved here.", "Spins at the conduction edge: the band's two branches lie within 1 meV of each other. Near M they have no splitting that is linear in k, or one with a coefficient under 0.05 eV Å. The fit gives about 0.007, which is too small to be resolved here."]}, "run_times": {"this_property": ["r²SCAN single point, 2 runs (28 atoms): 18 s (36 k-points) and 46 s (150 k-points) on 4 vCPUs (Intel Xeon).", "r²SCAN single point with band energies, 2 runs (28 atoms, 36 k-points): 18 s (bands at 43 k-points) and 19 s (bands at 65 k-points) on 16 vCPUs (Intel Xeon).", "r²SCAN single point with band energies (28 atoms, 36 k-points, bands at 23 k-points): 50 s on 4 vCPUs (Intel Xeon).", "r²SCAN+SOC single point with band energies (28 atoms, 36 k-points, with a search for the band edges over many further k-points): 84 s on 16 vCPUs (Intel Xeon).", "Together these used 40 vCPU-minutes."]}}